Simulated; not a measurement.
{"formula": "NaEuAg2In4", "space_group": "Amm2", "property": "electric field gradients and quadrupole couplings", "method": {"name": "r²SCAN", "program": "dft", "known_error": "In our tests on 74 crystals, none a known magnet or with a U, 83 quadrupole couplings lay typically 10% from the measured ones, but small ones can be far off, and in four salts with nearly degenerate d orbitals Fe's Mössbauer splittings were mostly 1.6 to 3 times too large."}, "notes": ["The gradients are for atoms at rest. Vzz is the tensor's principal value of largest size. A coupling is the size of eQVzz/h, for the isotope's tabulated quadrupole moment Q (Stone, IAEA, INDC(NDS)-0833, 2021). A site's number counts its element's sites in the structure's order.", "Spin–orbit coupling is left out, which can move the gradients at and beside Eu and In. In our tests it moved some heavy elements' by next to nothing, and Bi's in Bi₂Se₃ by over half.", "We haven't compared a gradient at Eu with measurement, so the known error doesn't cover it.", "The gradients are those of the magnetic state, whose order, uneven filling of the orbitals or slight distortion can give a site a gradient or an asymmetry that the structure's symmetry forbids. Where it makes a site's atoms differ, the largest is given. An NQR line leaves out the hyperfine field of that order, which would split it.", "The remaining notes are on the crystal's structure and ground state.", "r²SCAN puts Eu's filled 4f levels too high, which narrows the gap of a compound of divalent Eu or closes it, and its volume can be 5% too small.", "r²SCAN can choose the wrong magnetic order in a metal."], "caution": "Some of these results are doubtful; see the notes after them.", "values": {"sites": {"Na": {"Vzz_1e21_V_per_m2": 0.37, "asymmetry": 0.48, "isotope": "23Na", "quadrupole_coupling_size_MHz": 0.928, "highest_NQR_line_MHz": 0.481}, "Eu": {"Vzz_1e21_V_per_m2": 7.12, "asymmetry": 0.14, "isotope": "151Eu", "quadrupole_coupling_size_MHz": 155, "highest_NQR_line_MHz": 46.4}, "Ag1": {"Vzz_1e21_V_per_m2": 4.97, "asymmetry": 0.35}, "Ag2": {"Vzz_1e21_V_per_m2": 4.83, "asymmetry": 0.46}, "In1": {"Vzz_1e21_V_per_m2": 9.06, "asymmetry": 0.98, "isotope": "115In", "quadrupole_coupling_size_MHz": 169, "highest_NQR_line_MHz": 25.8}, "In2": {"Vzz_1e21_V_per_m2": -3.46, "asymmetry": 0.2, "Vzz_axis": "along a (towards a neighbouring In)", "isotope": "115In", "quadrupole_coupling_size_MHz": 64.7, "highest_NQR_line_MHz": 10.7}}}, "structure": {"cell": {"a": 7.714, "b": 4.678, "c": 10.797}, "sites": [["Na", "2a", 0, 0, 0], ["Eu", "2b", 0.5, 0, 0.1469], ["Ag", "2a", 0, 0, 0.2834], ["Ag", "2b", 0.5, 0, 0.8579], ["In", "4c", 0.1926, 0, 0.7113], ["In", "4c", 0.2986, 0, 0.4366]], "relaxed_in": "r²SCAN", "starting_structure": "a calculated one from the Open Quantum Materials Database"}, "ground_state": {"method": "r²SCAN", "program": "dft", "energy_above_hull_meV_per_atom": 17, "magnetic_order": "ferromagnetic", "kind_of_order_is_decided_in_this_method": false}, "notes_on_the_results": {"notes": ["By Löwdin's projections, In1's p orbital along the axis of Vzz holds 0.68 electrons, and the two across it 0.82 each on average; In2's p orbital along the axis of Vzz holds 0.78 electrons, and the two across it 0.74 each on average. These counts move charge from anions to cations, so they compare only between sites with like neighbours, and to about 0.03 electron. In our tests an imbalance of under 0.2 electron followed the gradient poorly.", "At Na, Eu, Ag1 and Ag2, a coarser mesh of k-points may change the gradient by up to a quarter, or by 0.04 × 10²¹ V/m² where it is small.", "Where the asymmetry is near 1, Vzz's sign and axis say little.", "The remaining notes are on the crystal's structure and ground state.", "The magnetic order is undecided, since the lowest states are too close to rank with confidence."]}, "run_times": {"this_property": ["r²SCAN single point with electric field gradients, 2 runs (8 atoms, spin-polarised): 86 s (960 k-points) and 3.1 min (2,240 k-points) on 16 vCPUs (Intel Xeon).", "r²SCAN single point (8 atoms, 576 k-points, spin-polarised): 77 s on 16 vCPUs (Intel Xeon).", "Together these used 93 vCPU-minutes."]}}